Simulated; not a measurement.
{"film": "amorphous In–Ga–Mg oxide (In:Ga:Mg = 1:1:1)", "defect": "an oxygen vacancy", "series": "Oxygen vacancies in amorphous In–Ga–Mg oxide (In:Ga:Mg = 1:1:1), from site to site", "method": "Plane-wave PAW DFT in our DFT code, at the one k-point (¼, ¼, ¼) and at the film's own fixed lattice. r²SCAN found the structures, with the middle of a smooth cutoff at 330 eV in the searches and then at 540 eV. HSE06, DD-PBE0 and HISS are single points at those structures, at 510 eV. DD-PBE0 has 1/ε∞ = 0.3 of exact exchange, by the film's calculated ε∞, and HISS is a double range-separated hybrid. An even number of electrons was relaxed without spin, and then tested for a lower magnetic state in r²SCAN, but in the hybrids only at saddles with a narrow gap. \"HSE06, relaxed\" is no single point, but has each structure converged again in HSE06. At each charge DFT relaxed starting structures about the site, and for a full shell that stayed there a learned potential proposed more. The lowest form at the site was taken, which needn't be the lowest in the cell. Where hops were searched, it then settled, step by step, into any lower minimum that it reaches with its electrons kept, either over less than 0.2 eV or, if that minimum is no hop away, by a way no higher than its lowest hop. Values are for the settled form unless they say otherwise. A vacancy lies at that O site of the perfect film which is left over when all O are matched to those by the least movement, so it can move while trapped electrons stay on some of the same metals. An ionised one often settles at another site, and its main level then includes that move. Annealing, which wasn't done, would let an ionised one find lower sites and the glass close up further about it, and so raise its levels. Where no other start held two electrons, some moved metals or an O by 1 to 3 Å to make room for them, and how fast such a form arises is unknown. A formation energy has the Fermi level at the conduction edge, counts O from ½O₂ and H from ½H₂ at rest, and has Kumagai and Oba's correction for a charge's images. A level (q/q′) is the Fermi level at which those charges tie. Levels are counted from the same method's conduction edge in the perfect cell, with its atoms at rest, so a negative one is in the gap and a positive one in the band. That edge is at Γ, from a 2×2×2 mesh. Electrons that spread over more than a quarter of the atoms are the band's, and give no value. Atoms' shares and charges, lengths and harmonic wavenumbers are r²SCAN's. A free energy adds the ideal gas and three modes for each atom that comes or goes, and no other change in the film's vibrations or edges. To see whether the glass itself had relaxed, each full shell's form was undone, with any missing O put back in the best of up to 25 holes. A form one hop away wasn't, and may include such a gain. It's the end of one of the lowest few hops, and others may end lower. A metal counts as bonded to O and to H within 2.65 and 2.45 Å for In, 2.35 and 2.2 Å for Ga and 2.65 and 2.45 Å for Mg. A bond to O is broken or made if it passes that by 0.15 Å on both sides. Coordinates are in Å from the O, the vacant site, the H or the middle of two H.", "film's_making": "The film is modelled by 6 cubic and periodic cells of 154 atoms, with no surface and no hydrogen of their own. They're fully oxidised (In at +3, Ga at +3, Mg at +2), so no cation dopes them, and they have no carriers. A learned potential cooled each from a melt, at 30 K/ps from 1,900 to 700 K, at no pressure. Its cations began mixed at random, and cells so small can't show whether they would separate. r²SCAN relaxed the cells to zero pressure, though a cube keeps a shear stress, mostly of 1 to 2 GPa, and aged them: it put a vacancy (neutral, and +2) or a proton at each O, or a hydride beside each metal atom, relaxed, undid that and relaxed again, and kept forms that were over 0.04 eV lower with no O–O or metal–metal bond. A wider search can still find lower ones. A sputtered or ALD film isn't made so, and its structure may differ.", "known_errors": "A random sample of defects was repeated, across some tens of amorphous oxides of In or Sn with various other cations. At the same structures, 34 r²SCAN levels differed in VASP by 0.03 eV, and 70 formation energies by 0.05 (root mean squares; 2 and 4% of the gap). From each method's conduction edge, 136 levels lay on average 0.53 eV higher in r²SCAN than in the RPA with G₀W₀'s edge, and 0.38 higher in HSE06 (20 and 14% of G₀W₀'s gap). DD-PBE0's and HISS's differed from the RPA's by 2 and 4% of it (root mean squares), though their gaps are 19 and 23% wider. None of those was a one-electron level, or that of a hydroxyl's own search. The following tests are of the same methods in amorphous In–Ga–Zn oxides, and not in this film. At 34 sites r²SCAN's search was repeated with twice the effort and another seed. Of their 60 forms, 49 kept their energy within 0.05 eV. Seven came out lower, by up to 0.4 eV (about 30% of r²SCAN's gap), and four higher, by up to 0.75. Forms in five compositions were relaxed again in cells eight times as large, in r²SCAN at the lower cutoff and with no new search. Some bare vacancies then gave their electrons to the band, and fell by 0.4 to 1.5 eV (30% of r²SCAN's gap or more), so the small cell can hold forms that a film wouldn't. They were all three neutral ones whose filled level lay within 0.3 eV of the conduction edge, three of 13 from there to 0.7, and seven of nine at +1 within 0.6, but none of 13 deeper forms. With electrons kept at the defect, 39 levels moved by 0.05 eV (root mean square; 4% of that gap), and 81 formation energies by 0.06, but 20 others, in which more than five atoms move over 0.5 Å, by 0.18 (15%). Where the ionised vacancy barely stays at its site, how far it settles depends on the search. ", "lab_check": "Nothing that this method gives for defects in this film has been checked against measurements. Against six measured amorphous oxides with Sn or Mg, HSE06's gaps were on average 31% too narrow, and HISS's and DD-PBE0's 12 and 15% off (root mean squares). What follows is of the same method in oxides of In, Ga and Zn alone. We found no measured thermodynamic level or formation energy of this defect in an amorphous film, so those and their trends with composition are unchecked. In crystalline ZnO, each method makes the vacancy deep, with no stable +1 charge, as is observed. Its filled level's depth there was 32% (1.0 eV) less than its absorption peak's energy in HSE06, which misses our bar of 0.8 eV, and 9 to 11% less in DD-PBE0 and HISS. With no bar set, 53 neutral vacancies' filled levels in amorphous InGaZnO₄ were compared with the mean optical depths of states in two sorts of transistor, which were put down to vacancies only by comparison with DFT. On average HSE06's were 17 and 31% too shallow, DD-PBE0's 36 and 13% too deep, and HISS's within 15%. HSE06's gap of amorphous InGaZnO₄ is 21% under measured ones, and DD-PBE0's and HISS's are 8 to 9% over.", "cell": {"atoms": "In22 Ga22 Mg22 O88", "side_Å": 12.43, "film's_density_g/cm³": 5.2}, "site": "cell 1, site 85 (GaMg2), an O that was chosen at random, apart from its cell's others", "that_O_in_the_perfect_film": {"its_metals_(and_how_many_O_each_has)": "Ga at 1.82 Å (4 O), Mg at 1.90 Å (4 O), Mg at 1.92 Å (4 O)", "Bader_charge_e": -1.51, "electron's_potential_energy_over_the_mean_at_O_eV": 1.03, "atoms_within_3.5_Å_xyz": "O 0.00 0.00 0.00; Ga 1.21 -1.33 0.28; Mg 0.34 0.64 -1.75; Mg -1.75 -0.73 0.27; O -0.03 -2.73 0.05; O 1.98 -0.68 1.88; O 1.89 1.76 -1.14; O -2.66 1.13 0.15; O -0.57 0.20 2.84; O 0.42 -1.07 -2.74; Ga 1.17 0.75 2.71; O 2.61 -1.52 -0.91; O -2.25 -1.94 -1.35; O -0.74 2.27 -2.27; Mg -0.48 -2.64 -1.98; In -1.65 2.91 0.03; Ga 2.61 2.13 0.49; O -2.51 -1.38 1.98"}, "cell's_gap_eV": {"r²SCAN": 2.1, "HSE06": 3.09, "DD-PBE0": 4.25, "HISS": 3.97, "HSE06, relaxed": 3.17}, "calculated_static_permittivity_in_the_correction": 12.0, "charges": [{"charge": "+2", "starting_structures": "29, of which 1 went to another place or bonding", "film's_change": {"furthest_move": "O by 0.79 Å", "move_over_0.5_Å": "3 O, 1 Ga and 1 Mg", "bonds_broken": "1 Mg–O", "bonds_made": "1 Ga–O and 1 Mg–O"}, "atoms_within_3.5_Å_xyz": "Mg -0.23 0.79 -1.59; Mg -1.77 -1.11 0.40; O -2.00 0.91 -0.24; O 1.35 1.76 -0.81; O -0.10 -2.46 0.25; Ga 1.63 -1.84 0.57; O 0.16 -0.86 -2.51; O -0.51 0.19 2.66; O 2.02 -0.59 1.91; Ga 1.20 0.81 2.80; O 2.66 -1.69 -0.92; Mg -0.44 -2.63 -1.95; O -2.24 -2.05 -1.32; Ga 2.51 2.14 0.53; In -1.61 3.01 0.00", "formation_energy_eV": {"r²SCAN": 4.41, "HSE06": 4.58, "DD-PBE0": 5.62, "HISS": 5.56, "HSE06, relaxed": 4.68}, "of_which_the_images'_correction_in_r²SCAN_eV": 0.49}, {"charge": "+1", "starting_structures": "5, of which 4 gave electrons to the conduction band", "trapped_electrons": {"of_the_highest_filled_level": "Ga with 3 O has 29% (and gains 0.66 e), Mg with 3 O has 8% (and gains 0.02 e)", "closest_of_those_metals": "Ga–Mg at 3.47 Å, against 4.54 in the perfect film"}, "film's_change": {"furthest_move": "Ga by 1.12 Å", "move_over_0.5_Å": "3 Ga", "bonds_broken": "2 Ga–O", "bonds_made": "2 Ga–O"}, "trapped_electrons'_Kohn–Sham_level_eV": {"r²SCAN": -1.0, "HSE06": -1.54, "DD-PBE0": -2.59, "HISS": -2.11, "HSE06, relaxed": -1.58}, "formation_energy_eV": {"r²SCAN": 5.64, "HSE06": 5.66, "DD-PBE0": 6.23, "HISS": 6.39, "HSE06, relaxed": 5.72}, "of_which_the_images'_correction_in_r²SCAN_eV": 0.13}, {"charge": "0", "starting_structures": "31, of which 6 gave electrons to the conduction band", "trapped_electrons": {"of_the_highest_filled_level": "Ga with 3 O has 30% (and gains 1.19 e), Mg with 3 O has 10% (and gains 0.04 e), Mg with 4 O has 7% (and gains 0.03 e)", "closest_of_those_metals": "Ga–Mg at 2.67 Å, against 2.96 in the perfect film"}, "film's_change": {"furthest_move": "Ga by 0.32 Å"}, "atoms_within_3.5_Å_xyz": "Ga 1.08 -1.07 0.17; Mg 0.28 0.64 -1.73; Mg -1.68 -0.92 0.31; O -0.13 -2.64 0.13; O -2.46 1.04 0.05; O 1.78 1.77 -1.05; O -0.54 0.20 2.73; O 2.01 -0.63 1.85; O 0.36 -1.05 -2.72; Ga 1.22 0.76 2.76; O 2.57 -1.51 -0.93; O -2.26 -1.96 -1.36; O -0.75 2.28 -2.28; Mg -0.48 -2.66 -1.96; In -1.66 2.94 0.04; Ga 2.62 2.13 0.52", "trapped_electrons'_Kohn–Sham_level_eV": {"r²SCAN": -0.66, "HSE06": -1.16, "DD-PBE0": -2.15, "HISS": -1.57, "HSE06, relaxed": -1.27}, "formation_energy_eV": {"r²SCAN": 4.67, "HSE06": 4.48, "DD-PBE0": 4.58, "HISS": 4.93, "HSE06, relaxed": 4.48}}], "level_(+2/0)_from_the_conduction_edge_eV": {"r²SCAN": 0.13, "HSE06": -0.05, "DD-PBE0": -0.52, "HISS": -0.31, "HSE06, relaxed": -0.1}, "stable_charge_at_the_conduction_edge,_before_any_hop": {"r²SCAN": "+2", "HSE06": "0", "DD-PBE0": "0", "HISS": "0", "HSE06, relaxed": "0"}, "those_methods_agree_on_it": false, "levels_with_every_charge_at_the_chosen_site_eV": {"(+2/+1)": {"r²SCAN": 1.23, "HSE06": 1.09, "DD-PBE0": 0.61, "HISS": 0.84, "HSE06, relaxed": 1.04}, "(+1/0)": {"r²SCAN": -0.97, "HSE06": -1.19, "DD-PBE0": -1.65, "HISS": -1.47, "HSE06, relaxed": -1.24}}, "correlation_energy_U_there,_the_second_electron's_level_less_the_first's_eV": {"r²SCAN": -2.2, "HSE06": -2.27, "DD-PBE0": -2.26, "HISS": -2.3, "HSE06, relaxed": -2.28}, "note_on_the_runs": "A run of rough relaxations has up to four, with the time of all and the steps of the longest.", "run_times": ["rough r²SCAN relaxations of a search, in our DFT code, 31 runs (153 to 154 atoms): 51 to 1,652 s each on 4 vCPUs (AMD EPYC, Intel Xeon).", "relaxations with a learned potential, and not DFT, 2 runs (153 atoms): 6 to 7 s each on one shared H100.", "r²SCAN relaxation and single point, in our DFT code, 4 runs (153 to 154 atoms): 170 to 1,087 s each on 8 vCPUs (Intel Xeon).", "single points in HSE06, DD-PBE0, HISS, with the search for lower states, in our DFT code, 4 runs (153 to 154 atoms): 41 to 121 s each on one H100.", "HSE06 relaxation and single point, in our DFT code, 4 runs (153 to 154 atoms): 22 to 52 s each on one H100.", "the molecule O₂ in each method, in our DFT code (2 atoms): 476 s on 8 vCPUs (Intel Xeon).", "r²SCAN force constants by finite differences, in our DFT code (154 atoms): 129 s on 8 vCPUs (AMD EPYC).", "single points in r²SCAN, HSE06, DD-PBE0, HISS, with the search for lower states, in our DFT code (154 atoms): 129 s on one H100.", "single points in HSE06, with the search for lower states, in our DFT code (154 atoms): 35 s on one H100."]}